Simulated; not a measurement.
{"formula": "Sc3Ga5O12", "space_group": "Ia-3d", "property": "point defect", "of": {"defect": "interstitial H"}, "method": {"name": "HSE06 supercell at one k-point, with the atoms held where r²SCAN left them after a search in PBEsol, and corrected for its size", "program": "VASP 6.6.1, with our DFT code for the band gap and the permittivities, and pydefect 0.10.1 for the correction", "known_error": "Hydrogen's levels were 0.09 eV from measured ones on average in eight semiconductors, though in wide gaps it came out deep where a shallow state is also seen."}, "notes": ["Charges from +1 to −1 were calculated, in a supercell of 80 atoms whose images lie 10.3 Å apart. There, at one mean-value k-point, away from Γ, VASP relaxed ten defect structures with PBEsol, and then, with r²SCAN, the best at each charge that the defect held. A relaxation stops, often at its first step in the second functional, once it is predicted to gain under 4 meV more in the first or 8 meV in the second, and that gain is counted. One that runs out of steps may have up to 50 meV left. The size correction (after Kumagai and Oba) uses a static permittivity of 21.", "Only its likeliest places were calculated, so a lower one may have been missed. Only the nearest neighbours are listed, so longer bonds may be left out.", "The remaining notes are on the crystal's structure and ground state.", "The gap in r²SCAN is typically 20 to 30% too narrow, by our tests."], "caution": "Some of these results are doubtful; see the notes after them.", "structure": {"cell": {"a": 11.95}, "sites": [["Sc", "24c", 0.125, 0, 0.25], ["Ga", "16a", 0, 0, 0], ["Ga", "24d", 0.375, 0, 0.25], ["O", "96h", 0.0242, 0.0596, 0.6519]], "relaxed_in": "r²SCAN", "starting_structure": "a calculated one from the Alexandria database"}, "values": {"host_band_gap_eV": 5.45, "stable_charges": [1, -1], "transition_levels": [{"charges": "+1/-1", "above_valence_band_eV": 4.4, "below_conduction_band_eV": 1.04}]}, "ground_state": {"method": "r²SCAN", "program": "our DFT code", "energy_above_hull_meV_per_atom": 51, "magnetic_order": "none"}, "notes_on_the_results": {"notes": ["VASP then ran HSE06 on four of the defect's structures and on the perfect cell, with the atoms held. Those are the states that were stable in r²SCAN or might become so, and the hybrid hasn't tested any other charge. The valence-band top is the perfect cell's highest level, moved by r²SCAN's step from its k-point to the true top, and the gap of 5.4 eV is HSE06's by our DFT code.", "As the Fermi level rises through the gap, the defect's charge goes from +1 to −1. (+1/−1) lies 4.40 eV above the valence-band top and 1.04 eV below the conduction-band bottom. It takes more than one electron at once (negative U), and there the charge 0 lies 1.02 eV higher by a hydrogen-like estimate.", "Counting from the valence-band top, the study from r²SCAN's energies, in the same gap, has (+1/−1) at 4.26 eV.", "At a charge of +1, it has 1 O at 1.08 Å. At a charge of −1, it has 2 Ga at 1.78 Å, 1 Sc at 2.06 Å and 3 O at 2.12 to 2.17 Å.", "HSE06 often makes so wide a gap too narrow, by a few tenths of an eV or, in the widest, by over 2 eV, so levels may lie further from one edge or both than is given, and one just inside the true gap may be missed."]}, "run_times": {"this_property": ["Our DFT code, r²SCAN single point (80 atoms, 3×3×3 k-mesh): 19 s on 4 vCPUs (Intel Xeon 6975P-C).", "Our DFT code, HSE06 single point (80 atoms, 2×2×2 k-mesh): 4.2 min on 16 vCPUs (Intel Xeon).", "Our DFT code, r²SCAN single point with band energies (80 atoms, 3×3×3 k-mesh, bands at 4 k-points): 25 s on 4 vCPUs (Intel Xeon 6975P-C).", "Our DFT code, r²SCAN DFPT Γ-point phonons, permittivity and Born charges with their ground state (80 atoms, 3×3×3 k-mesh, further k-points of its own for the field's response): 11 s on one H100 GPU.", "pydefect, finite-size charge corrections, 19 runs: 2 to 3 s each on 4 vCPUs, summing to 45 s.", "Its runs, timed or not, include those on the perfect crystal, and the semilocal search for the defect's structures."]}}